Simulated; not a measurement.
{"formula": "Ba2LaSnSe5", "space_group": "Cmc2_1", "property": "plasma frequency and Fermi velocity", "method": {"name": "r²SCAN+rVV10", "program": "The DFT code and BoltzTraP2 26.3.1", "known_error": "In our tests on 28 metals, its plasma frequencies missed the measured ones by 13% in the median and were mostly too high, most of all in the magnets Fe and FeSn, at 1.7 and 2.6 times the measured."}, "notes": ["BoltzTraP2 interpolated the bands from 504 irreducible k-points. The sums over the Fermi surface are at 300 K, without spin–orbit coupling. The plasma frequency is Drude's, unscreened. All electrons are taken to have one mean free path λ, which isn't calculated. Correlations that make electrons heavier are left out."], "caution": "Some of these results are doubtful; see the notes after them.", "values": {"plasma_frequency_eV": 1.88, "rms_fermi_velocity_1e5_m_per_s": 8.29, "resistivity_times_mean_free_path_1e-16_ohm_m2": 116, "lowest_plasma_frequency_eV": 0.05, "highest_plasma_frequency_eV": 3.25, "resistivity_times_mean_free_path_along_best_axis_1e-16_ohm_m2": 39.4, "resistivity_times_mean_free_path_along_worst_axis_1e-16_ohm_m2": null}, "structure": {"cell": {"a": 4.659, "b": 18.804, "c": 12.882}, "sites": [["Ba", "4a", 0, 0.1142, 0], ["Ba", "4a", 0, 0.1259, 0.3684], ["La", "4a", 0, 0.2117, 0.6665], ["Sn", "4a", 0, 0.4515, 0.2349], ["Se", "4a", 0, 0.0455, 0.6418], ["Se", "4a", 0, 0.2912, 0.0183], ["Se", "4a", 0, 0.317, 0.32], ["Se", "4a", 0, 0.3645, 0.6819], ["Se", "4a", 0, 0.496, 0.9186]], "relaxed_in": "r²SCAN+rVV10", "starting_structure": "a calculated one from the Alexandria database"}, "ground_state": {"method": "r²SCAN+rVV10", "program": "dft", "energy_above_hull_meV_per_atom": 41, "magnetic_order": "none"}, "notes_on_the_results": {"notes": ["The plasma frequency is 3.25 eV along a, 0.35 along c and 0.05 along b, with a root mean square of 1.88. On their own k-mesh, these sums have 0.062 states per eV and atom at the Fermi level.", "The resistivity times λ is 39.4 × 10⁻¹⁶ Ω m² along a, 2800 along c and over 100000 along b, with a harmonic mean of 116. A product of over 999 isn't given as a value, since it is only rough, and the k-mesh's noise can make it far too low.", "A plasma frequency under 0.2 eV may be mostly the k-mesh's noise.", "Its free electrons move almost only along one direction. Such a metal often opens a gap by a Peierls distortion, which needs a larger cell or less symmetry than the relaxation allows."]}, "run_times": {"this_property": ["r²SCAN+rVV10 single point with band energies, 7 runs (18 atoms, 96 k-points): from 36 s (bands at 34 k-points) to 3.0 min (bands at 320 k-points) on 16 vCPUs (AMD EPYC), summing to 13 min.", "BoltzTraP2, band interpolation and Boltzmann transport, 4 runs (18 atoms, 2 bands): from 1 s (34 irreducible k-points) to 3 s (504 irreducible k-points) on 4 vCPUs (AMD EPYC), summing to 8 s.", "Together these used 3.6 vCPU-hours."]}}